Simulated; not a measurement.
{"formula": "Hf2AlN", "space_group": "R-3m", "property": "Bader charges", "method": {"name": "r²SCAN, with Bader's analysis of the density", "program": "our DFT code", "known_error": "In our tests on over 100 crystals, our DFT code's and VASP's mean charges of an element differed by 0.01 e in the median, and by about 0.3 e at most, in perchlorates, where our DFT code's match a calculation with all the electrons."}, "notes": ["A Bader charge is not an oxidation state: in a salt it's usually smaller, and in an alloy it also counts how the atoms share the space.", "Our own script averages the atoms' charges, and gives any maximum of the density on a bond between two like atoms of a non-metal or metalloid to those atoms.", "Electrons between the atoms, as in an electride, count as an atom's unless the density has a maximum there.", "The values leave out spin–orbit coupling."], "caution": "The crystal's structure or ground state is in some doubt; see the notes after the results.", "structure": {"cell": {"a": 3.176, "c": 21.561}, "sites": [["Hf", "6c", 0, 0, 0.226], ["Al", "3a", 0, 0, 0], ["N", "3b", 0, 0, 0.5]], "relaxed_in": "r²SCAN", "starting_structure": "a calculated one from the Alexandria database"}, "values": {"mean_charges_e": {"Hf": 1.44, "Al": -0.91, "N": -1.98}, "mean_basin_volumes_Å3": {"Hf": 14.4, "Al": 22.4, "N": 11.6}}, "ground_state": {"method": "r²SCAN", "program": "our DFT code", "energy_above_hull_meV_per_atom": 104, "magnetic_order": "none"}, "notes_on_the_results": {"notes": ["The remaining notes are on the crystal's structure and ground state.", "Another structure of this formula, one built by analogy with a form of Ti₂AlN, in space group P6_3/mmc, lies 70 meV per atom below the crystal."]}, "run_times": {"this_property": ["Our DFT code, r²SCAN single point with Bader charges (4 atoms, 4,096 k-points): 29 s on 4 vCPUs (AMD EPYC)."]}}